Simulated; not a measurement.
{"formula": "RbTl2PuI6", "space_group": "R3", "property": "relaxed structure and formation energy", "method": {"name": "r²SCAN+U (U = 1 eV on Pu)", "program": "dft", "known_error": "On 18 oxides and halides of Np and Pu in our tests, each left out of the fit of its elements' energies, it missed measured formation enthalpies by 0.04 eV per atom on average, but, partly against estimated enthalpies, it put some halides 0.05 to 0.27 too low."}, "notes": ["A learned potential took the relaxation's first steps, and DFT finished it. No distortion of lower symmetry was looked for, except any that an order of spins or orbitals brings, so the crystal may be unstable against one.", "The values with spin–orbit coupling rest on a further run, with no atom moved and the spins started along c. All the others leave it out.", "The hull is built from a list of measured and predicted phases of these elements, in the same method. Most of those were relaxed by a learned potential and then loosely by DFT, which in a few left the potential's cell as it was.", "The energies of the metals with a U, and of O₂, F₂ and Cl₂, each have a shift that is fitted to measured formation enthalpies.", "The density takes Pu's mass number as 244.", "A label such as Tl1 counts that element's sites, in the structure's order.", "The formation energy is relative to bcc Rb, hcp Tl, Pu's fitted energy and solid I₂.", "Our list of phases has no other structure of this formula, so none was compared.", "The moments on plutonium are the spins alone, without the orbital moment, which opposes the spin and is usually as large or larger. The real moments on plutonium, and their order, may be quite different, or they may vanish. With five 5f electrons plutonium's real moment is about 1 μB at most, and with six it is zero, so a larger spin here doesn't mean a larger real moment.", "Plutonium has no stable isotope, so this crystal is radioactive.", "The formation energy isn't corrected for spin–orbit coupling.", "In our tests on NpO₂ and PuO₂, the gap in r²SCAN+U was 0.9 to 1.4 eV too narrow (against the measured gaps in McCleskey et al., J. Appl. Phys. 113, 013515, 2013).", "r²SCAN+U can choose the wrong magnetic order, or give one to a crystal that really has none."], "caution": "Some of these results are doubtful; see the notes after them.", "values": {"formation_energy_eV_per_atom": -1.236, "energy_above_hull_meV_per_atom": 22, "band_gap_eV": 1.59, "gap_is_direct": false, "least_direct_gap_eV": 1.61, "density_g_per_cm3": 4.98, "volume_Å3_per_atom": 50.01, "magnetic_order": "ferromagnetic", "kind_of_order_is_decided_in_this_method": false, "net_moment_μB_per_formula_unit": 5.0, "band_gap_with_spin_orbit_eV": 1.65, "dimensions_of_bonding": 3, "is_polar": true, "nearest_neighbours_Å": {"Pu–I": 3.12, "Tl–I": 3.47, "Rb–I": 3.6}, "neighbours": {"Rb": "6 I (3 at 3.60 and 3 at 3.72 Å) [RbI₆ octahedron, angles 84 to 102°]", "Tl1": "6 I (3 at 3.47 and 3 at 3.56 Å) [TlI₆ octahedron, angles 75 to 101°]", "Tl2": "6 I (3 at 3.53 and 3 at 3.55 Å) [TlI₆ octahedron, angles 74 to 106°]", "Pu": "6 I (3 at 3.12 and 3 at 3.14 Å) [PuI₆ octahedron, angles 85 to 95°]", "I1": "1 Pu at 3.12 Å, 2 Tl at 3.55 and 3.56 Å and 1 Rb at 3.72 Å", "I2": "1 Pu at 3.14 Å, 2 Tl at 3.47 and 3.53 Å and 1 Rb at 3.60 Å"}, "lowest_mixture_of_other_formulas": [{"formula": "Tl3PuI6", "space_group": "P2_1/c", "share_of_atoms": 0.5, "formation_energy_eV_per_atom": -1.055, "structure_is_from": "Alexandria"}, {"formula": "Rb2PuI5", "space_group": "Pnma", "share_of_atoms": 0.4, "formation_energy_eV_per_atom": -1.639, "structure_is_by_analogy": true}, {"formula": "TlI", "space_group": "Cmcm", "share_of_atoms": 0.1, "formation_energy_eV_per_atom": -0.754, "structure_is_from": "the Materials Project"}], "energy_above_that_mixture_meV_per_atom": 22}, "structure": {"cell": {"a": 8.72, "c": 22.783}, "sites": [["Rb", "3a", 0, 0, 0], ["Tl", "3a", 0, 0, 0.1946], ["Tl", "3a", 0, 0, 0.7092], ["Pu", "3a", 0, 0, 0.5118], ["I", "9b", 0.052, 0.3542, 0.1031], ["I", "9b", 0.0593, 0.68, 0.2644]], "relaxed_in": "r²SCAN+U (U = 1 eV on Pu)", "before_relaxation": {"source": "a calculated one from the Alexandria database", "space_group": "R3", "cell": {"a": 8.706, "c": 23.261}, "sites": [["Rb", "3a", 0, 0, 0], ["Tl", "3a", 0, 0, 0.1936], ["Tl", "3a", 0, 0, 0.707], ["Pu", "3a", 0, 0, 0.5118], ["I", "9b", 0.0524, 0.357, 0.1039], ["I", "9b", 0.0612, 0.6805, 0.2632]]}}, "notes_on_the_results": {"notes": ["Through its 6 I, Tl1 shares edges with 3 Pu, and corners with 6 Tl (Tl–I–Tl 118 to 137°). Through its 6 I, Tl2 shares a face with 1 Pu, and corners with 6 Tl (Tl–I–Tl 118 to 137°) and 3 Pu. Through its 6 I, Pu shares a face with 1 Tl, edges with 3 Tl, and corners with 3 Tl. That count leaves out Rb.", "The magnetic order is undecided, since the lowest states are too close to rank with confidence. The spins lie 8.7 Å or more apart and hardly couple, so they would be paramagnetic at all but the lowest temperatures.", "The gap depends on the order: in r²SCAN+U and on the same k-points, another state, with opposed spins and no net moment, has a gap that is 0.06 eV wider.", "An order of the f orbitals shifts atoms by up to 0.03 Å, which is averaged out in the structure that is given.", "Occupations of the f shells' natural orbitals, out of 1 for each spin, with U = 1 eV on Pu: Pu, majority 1.00 × 4, 0.99, 0.08 × 2 and minority 0.04 × 2, 0.03, 0.01 × 3, 0.00. These 5f orbitals are found without spin–orbit coupling, which would mix them, so the real states are combinations of them.", "The electrons with a U may settle in several states, and this is the lowest that a search found in this cell. The orbitals with a U have less symmetry than the starting structure, and the atoms were free to follow.", "The band gap is indirect, from Γ to the zone-boundary point k = (0.5, 0, 0.5). Both edges of the gap belong to the majority spin. The least direct gap within one spin lies at Γ. Here k is in the reciprocal axes of the conventional cell."]}, "run_times": {"relaxation_and_ground_state": ["The learned potential PET-OMat, first guess at the structure, which DFT may not use (10 atoms): 9 s on 4 vCPUs (Intel Xeon).", "r²SCAN+U single point, 11 runs (10 atoms, spin-polarised): from 52 s (12 k-points, light settings) to 24 min (3×3×3 k-mesh) on 4 vCPUs, summing to 43 min.", "r²SCAN+U single point, 7 runs (20 atoms, 12 k-points, spin-polarised, light settings): 26 to 39 s each on 16 vCPUs (Intel Xeon), summing to 3.7 min.", "r²SCAN+U search for the lowest filling of the orbitals, 3 runs (10 atoms, spin-polarised, light settings): from 56 s to 6.3 min (both of those: 8 k-points) on 4 vCPUs (Intel Xeon), summing to 10 min.", "r²SCAN+U relaxation, 6 runs (spin-polarised): from 3.2 min (10 atoms, 3×3×3 k-mesh, 2 steps) to 15 min (10 atoms, 25 k-points, 14 steps) on 16 vCPUs (Intel Xeon), summing to 53 min.", "r²SCAN+U single point with band energies, 3 runs (10 atoms, spin-polarised): from 99 s (3×3×3 k-mesh, bands at 16 k-points) to 3.7 min (80 k-points, bands at 119 k-points) on 16 vCPUs (Intel Xeon), summing to 8.6 min.", "r²SCAN+U+SOC single point with band energies (10 atoms, 3×3×3 k-mesh, bands at 16 k-points): 8.8 min on 16 vCPUs (Intel Xeon).", "Together these used 23 vCPU-hours."]}}